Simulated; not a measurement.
{"formula": "Rh2NiGe", "space_group": "Fmmm", "property": "orbital make-up of the electronic states", "method": {"name": "r²SCAN, with Löwdin's projections of the states", "program": "our DFT code", "known_error": "In our tests on 61 crystals, our DFT code and VASP agreed within 0.05 eV on a centre and 1 point on a share nine times in ten, but another choice of orbitals often changes a share by 10 to 60% of itself, and typically moves a centre by 0.1 eV, or by 0.3 for an early metal's d and 0.7 for a metal's p."}, "notes": ["Our DFT code projects the states on free atoms' orbitals, made orthogonal by Löwdin's method, and our own script averages over energy, so counts and shares are approximate.", "A shell's centre is the mean energy of the middle 80% of its filled states, over all its element's atoms, and its marks are the means around their 10% and 90% points. Its count includes its share of the bonds, so a formally empty shell has one too.", "Energies are from the Fermi level, and states are counted down to −12 eV, or −17 for Ge 4s and Ge 4p. A shell may have gaps between its marks, so its centre is a mean and needn't be a level. Weight in a distant band can pull a mark far out, and the centre too.", "Densities of states are of both spins, and are converged to about 5%, except beside narrow peaks and in dips. Those at the Fermi level are averaged over about 0.1 eV, so beside a steep edge they take in its tail.", "The rest of the states lies in shells that aren't named, such as most elements' outer s, or in no orbital, as between the atoms. Most metals' empty p shells aren't projected on, so their neighbours' counts and shares take in part of that weight.", "The remaining notes are on the crystal's structure and ground state.", "r²SCAN can give a metal moments that are too large, or that the real one lacks, and can choose the wrong order."], "caution": "The crystal's structure or ground state is in some doubt; see the notes after the results.", "values": {"filled_shells": {"Rh 4d": {"electrons_per_atom": 8.4, "centre_eV": -2.8, "lower_mark_eV": -5.3, "upper_mark_eV": -0.7}, "Ni 3d": {"electrons_per_atom": 8.7, "centre_eV": -2.01, "lower_mark_eV": -4.1, "upper_mark_eV": -0.6}, "Ge 4s": {"electrons_per_atom": 1.4, "centre_eV": -9.79, "lower_mark_eV": -11.2, "upper_mark_eV": -3.5}, "Ge 4p": {"electrons_per_atom": 2.7, "centre_eV": -4.73, "lower_mark_eV": -6.6, "upper_mark_eV": -1.8}}, "states_at_the_fermi_level_per_eV_per_atom": 0.76, "mean_states_per_eV_per_atom_in_ranges_from_the_fermi_level": {"−1.5 to 0 eV": 1.43, "−0.3 to 0 eV": 0.81, "0 to 0.3 eV": 0.65, "0 to 1.5 eV": 0.48}, "shares_at_the_fermi_level_percent": {"Rh 4d": 53, "Ni 3d": 29, "Ge 4p": 5, "Ge 4s": 4, "the rest": 10}, "states_at_the_fermi_level_per_eV_per_atom_of_its_element": {"Rh 4d": 0.81, "Ni 3d": 0.88, "Ge 4s": 0.11, "Ge 4p": 0.14}}, "structure": {"cell": {"a": 6.733, "b": 7.802, "c": 7.916}, "sites": [["Rh", "8f", 0.25, 0.25, 0.25], ["Rh", "8g", 0.2061, 0, 0], ["Ni", "8h", 0, 0.2804, 0], ["Ge", "8i", 0, 0, 0.2701]], "relaxed_in": "r²SCAN", "starting_structure": "a calculated one from the Alexandria database"}, "ground_state": {"method": "r²SCAN", "program": "our DFT code", "energy_above_hull_meV_per_atom": 61, "magnetic_order": "ferromagnetic", "kind_of_order_is_decided_in_this_method": false}, "notes_on_the_results": {"notes": ["Within 1.5 eV of the Fermi level the density of states, per eV and atom and averaged over about 0.1 eV, is highest (1.95) at the lower end of that range. Within 1.5 eV of the Fermi level it is lowest (0.29) at +1.20 eV.", "The remaining notes are on the crystal's structure and ground state.", "Another structure of this formula, one built by analogy with a form of Rh₂MnGe, in space group Fm-3m, lies 27 meV per atom below the crystal.", "The magnetic order is undecided, since the lowest states are too close to rank with confidence."]}, "run_times": {"this_property": ["Our DFT code, r²SCAN single point with density of states (8 atoms, 9×9×9 k-mesh, 17×17×17 k-mesh for the density of states, spin-polarised): 2.9 min on 16 vCPUs (Intel Xeon)."]}}